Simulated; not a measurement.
{"formula": "NbOI3", "space_group": "C2", "property": "relaxed structure and formation energy", "method": {"name": "r²SCAN+rVV10", "program": "dft", "known_error": "On crystals of molecules or chains in our tests, it missed measured formation enthalpies by 0.07 eV per atom and volumes by 3% on average. Its competing phases and elements may have used any of our builds. Put on one zero, their energies agreed within 0.13 meV per atom in nine of ten, but about one magnetic run in fifty ended in another state."}, "notes": ["A learned potential took the relaxation's first steps, and DFT finished it. No distortion of lower symmetry was looked for, except any that an order of spins or orbitals brings, so the crystal may be unstable against one.", "The values with spin–orbit coupling rest on a further run, with no atom moved. All the others leave it out.", "The hull is built from a list of measured and predicted phases of these elements, in the same method. Most of those were relaxed by a learned potential and then loosely by DFT, which in a few left the potential's cell as it was.", "In our tests the cohesive energies of 22 transition metals missed by 0.4 eV per atom on average, and a compound carries its elements' errors in proportion.", "A label such as I1 counts that element's sites, in the structure's order.", "The formation energy is relative to bcc Nb, O₂ molecules and solid I₂."], "caution": "Some of these results are doubtful; see the notes after them.", "values": {"formation_energy_eV_per_atom": -1.208, "energy_above_hull_meV_per_atom": 1, "cohesive_energy_eV_per_atom": 4.0, "band_gap_eV": 1.0, "gap_is_direct": false, "least_direct_gap_eV": 1.03, "density_g_per_cm3": 5.19, "volume_Å3_per_atom": 31.3, "magnetic_order": "none", "formation_energy_with_spin_orbit_eV_per_atom": -1.2, "band_gap_with_spin_orbit_eV": 0.94, "least_direct_gap_with_spin_orbit_eV": 0.96, "dimensions_of_bonding": 1, "is_polar": true, "nearest_neighbours_Å": {"Nb–O": 1.8, "Nb–I": 2.66}, "neighbours": {"Nb": "2 O at 1.80 and 2.13 Å (174° apart) and 4 I at 2.66 to 2.93 Å [NbO₂I₄ octahedron, uneven bonds, angles 80 to 101°]", "O": "2 Nb at 1.80 and 2.13 Å (174° apart)", "I1": "2 Nb at 2.91 and 2.93 Å (99° apart)", "I2": "1 Nb at 2.66 Å", "I3": "1 Nb at 2.67 Å"}, "shortest_distances_of_other_pairs_Å": {"Nb–Nb": 3.93}, "lowest_mixture_of_other_formulas": [{"formula": "NbI5", "space_group": "P-1", "share_of_atoms": 0.6, "formation_energy_eV_per_atom": -0.526, "structure_is_from": "the Materials Project"}, {"formula": "NbO2I", "space_group": "Pnma", "share_of_atoms": 0.4, "formation_energy_eV_per_atom": -2.233, "structure_is_from": "the Materials Project"}], "energy_above_that_mixture_meV_per_atom": 1}, "structure": {"cell": {"a": 14.592, "b": 3.929, "c": 12.611, "beta": 120.01}, "sites": [["Nb", "4c", 0.1238, 0, 0.1963], ["O", "4c", 0.1176, 0.5421, 0.1869], ["I", "4c", 0.1048, 0.0567, 0.9548], ["I", "4c", 0.1082, 0.0491, 0.3974], ["I", "4c", 0.1671, 0.5501, 0.7093]], "relaxed_in": "r²SCAN+rVV10", "before_relaxation": {"source": "a calculated one from the Materials Project", "space_group": "C2", "cell": {"a": 15.167, "b": 3.989, "c": 12.97, "beta": 120.9}, "sites": [["Nb", "4c", 0.1242, 0, 0.1951], ["O", "4c", 0.1187, 0.5445, 0.1863], ["I", "4c", 0.0992, 0.0603, 0.9558], ["I", "4c", 0.1067, 0.0527, 0.3893], ["I", "4c", 0.1729, 0.554, 0.7129]]}}, "notes_on_the_results": {"notes": ["Through its 2 O and 4 I, Nb shares an edge with 1 Nb, and corners with 2 Nb (Nb–O–Nb 174°).", "The strongest bonds, judged by their lengths, form chains, and the shortest contact between those is I–I at 4.05 Å.", "Another structure of this formula, one built by analogy with a form of NbOBr₃, in space group P-42_1m, is level with the crystal, and has nearly the same volume.", "No moments survive from a start with parallel spins.", "The band gap is indirect, from the zone-boundary point k = (1, 0, −0.5) to a point near k = (1, 0.11, 0). The least direct gap lies at a point near k = (0.72, 0, −0.11). Here k is in the reciprocal axes of the conventional cell.", "At its size, the gap in r²SCAN+rVV10 is typically 20 to 40% too narrow, by our tests, and can be under half the real one."]}, "run_times": {"relaxation_and_ground_state": ["r²SCAN+rVV10 single point, 2 runs (10 atoms): 11 s (48 k-points) and 24 s (36 k-points, spin-polarised) on 4 vCPUs (AMD EPYC).", "r²SCAN+rVV10 single point (10 atoms, 160 k-points): 11 s on 16 vCPUs (AMD EPYC).", "r²SCAN+rVV10 relaxation, 2 runs (10 atoms): 11 s (135 k-points, 2 steps) and 19 s (81 k-points, 8 steps) on 16 vCPUs (AMD EPYC).", "r²SCAN+rVV10 single point with band energies, 2 runs (10 atoms, 108 k-points): 11 s (bands at 46 k-points) and 21 s (bands at 127 k-points) on 16 vCPUs (AMD EPYC).", "r²SCAN+rVV10+SOC single point with band energies (10 atoms, 48 k-points, bands at 13 k-points): 22 s on 16 vCPUs (AMD EPYC).", "Together these used 28 vCPU-minutes."]}}